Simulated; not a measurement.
{"material": "amorphous Si₇₉Al₂₁ oxynitride with 60% N", "nominal_atomic_percent": {"Al": 8.54, "N": 35.59, "O": 23.72, "Si": 32.14}, "how_its_cells_were_made": "The learned potential PET-MAD-S 1.6 cooled 6 melts of about 98 atoms (starting temperature 3800 to 4400 K) at 83 to 96 K/ps, with its pressure corrected to DFT's, to 45% of their starting temperature, and then to 300 K in a few ps. VASP, in r²SCAN+rVV10 without spin, then relaxed each glass's atoms and volume at 0 K. Springs kept the hot anions from pairing. So fast a quench leaves more disorder than a real glass has, and the composition may really crystallise or unmix.", "cell": "Number 2 of 6. One cell's values scatter about the glass's.", "atoms_in_the_cell": {"Al": 9, "N": 37, "O": 24, "Si": 33}, "structure": {"method": "A learned potential's quench, last relaxed in r²SCAN+rVV10 by our DFT code.", "cubic_cell_side_angstrom": 10.635, "positions_angstrom": {"Al": [[10.63, 6.15, 9.31], [2.57, 7.94, 9.78], [5.34, 4.15, 6.69], [1.01, 6.5, 4.82], [9.44, 1.0, 3.62], [4.95, 4.18, 0.11], [2.72, 0.34, 4.23], [0.85, 3.05, 5.56], [4.31, 7.18, 7.06]], "N": [[3.47, 4.52, 7.09], [2.55, 1.76, 3.09], [6.47, 5.67, 3.17], [6.63, 7.83, 4.61], [5.75, 6.02, 6.82], [7.89, 7.99, 6.9], [4.92, 10.5, 8.28], [2.72, 6.88, 5.5], [9.43, 5.91, 7.83], [3.67, 5.34, 2.67], [6.38, 9.68, 0.19], [7.88, 1.54, 4.65], [3.11, 9.34, 3.52], [10.44, 1.37, 1.89], [0.12, 8.64, 1.33], [1.19, 6.54, 3.03], [2.56, 7.15, 0.79], [3.65, 0.74, 5.86], [8.33, 5.86, 5.44], [7.91, 7.99, 2.13], [3.36, 6.89, 8.55], [1.78, 4.56, 4.75], [10.52, 7.66, 5.67], [7.76, 10.35, 8.54], [0.91, 3.95, 2.23], [4.43, 8.68, 5.96], [5.02, 7.91, 2.18], [3.82, 2.93, 0.92], [6.54, 10.31, 6.18], [10.33, 0.08, 9.73], [5.88, 2.25, 6.71], [9.77, 9.8, 3.85], [5.34, 2.91, 3.17], [4.66, 0.43, 1.78], [7.28, 1.73, 1.76], [1.54, 9.87, 5.46], [10.62, 5.99, 0.53]], "O": [[6.16, 1.33, 10.11], [8.93, 1.99, 10.1], [1.29, 1.79, 6.65], [1.25, 5.16, 8.66], [7.91, 3.68, 3.59], [2.21, 10.25, 7.99], [8.79, 1.72, 7.43], [0.67, 7.98, 9.41], [5.67, 10.0, 3.71], [8.71, 10.11, 1.34], [9.49, 10.01, 6.5], [6.65, 3.77, 10.55], [8.8, 8.37, 10.09], [9.36, 5.59, 2.92], [3.17, 9.54, 10.2], [3.21, 1.54, 9.32], [5.0, 5.86, 0.46], [10.13, 3.9, 6.11], [9.02, 3.82, 1.06], [4.6, 4.59, 4.96], [3.4, 4.15, 9.6], [1.12, 2.44, 10.45], [7.62, 3.79, 6.72], [0.2, 2.07, 4.2]], "Si": [[2.83, 5.28, 8.46], [3.01, 8.55, 5.05], [7.57, 2.15, 6.3], [5.14, 0.7, 6.72], [7.82, 2.88, 0.53], [9.28, 7.08, 6.61], [7.78, 8.89, 0.65], [10.49, 9.35, 5.34], [1.99, 5.02, 3.03], [4.52, 9.51, 2.62], [9.0, 0.83, 8.8], [10.13, 4.84, 1.64], [6.5, 7.41, 2.95], [2.75, 2.73, 10.28], [8.95, 4.72, 6.7], [6.15, 0.63, 0.98], [2.14, 0.43, 6.62], [10.32, 9.01, 10.3], [8.05, 5.25, 3.76], [6.26, 10.52, 9.3], [6.99, 2.35, 3.39], [4.01, 6.63, 1.47], [5.08, 4.63, 3.37], [0.97, 2.3, 2.71], [9.42, 9.03, 2.39], [10.52, 1.41, 0.22], [5.81, 9.22, 5.12], [3.39, 10.6, 9.04], [0.99, 7.13, 1.44], [4.06, 2.0, 2.29], [7.91, 9.67, 6.96], [6.92, 6.85, 5.98], [3.14, 5.18, 5.58]]}}, "density": {"method": "The volume that VASP's r²SCAN+rVV10 gave after the learned potential's quench.", "known_error": "It was 4% from the measured density (root mean square) in 45 oxide glasses and dense films.", "g_per_cm3": 2.86}, "thermal_conductivity": {"method": "Calculated by the harmonic theory of Allen and Feldman, in r²SCAN+rVV10 without spin, by our plane-wave PAW DFT code. That relaxed the cell's atoms again at its volume, to 0.003 eV/Å, and found its force constants by perturbation theory, at 500 eV and Γ. They were interpolated to 4×4×4 wavevectors, with the long-ranged forces of the Born charges. A mode's diffusivity sums its couplings to the others by the heat flux, and we gave that sum's delta function a Gaussian's standard deviation of 1.7 meV, which is four spacings of the lower half of the modes. The modes have Bose–Einstein statistics, and the structure is frozen at every temperature. Anharmonicity, the long free paths of sound waves, any electrons' heat and a film's interfaces are left out.", "known_error": "It usually reads low, and it failed its check on films. For about 55 bulk oxide glasses at room temperature, it gave a median 0.8 of the measured value, and 0.65 to 1.1 for eight in ten. About a quarter of those were measured as diffusivities, which we multiplied by our own heat capacities. For 19 oxide and nitride films the median was 0.8 too, but that range was 0.5 to 1.6, and it predicted the changes between one laboratory's films no better than assuming none. In–Zn and In–Ga–Zn oxides read 0.45 to 0.75, and no oxide of Hf or Zr could be checked. Other temperatures are nearly unchecked, and the cold values can be much lower still, as Si₃N₄'s was at 100 K.", "cautions": ["Some of these results are doubtful; see the notes after them."], "at_300_k_w_per_m_k": 1.22, "along_x_y_and_z_at_300_k_w_per_m_k": [1.27, 1.26, 1.13], "by_temperature_w_per_m_k": {"100 K": 0.464, "150 K": 0.736, "200 K": 0.944, "250 K": 1.1, "300 K": 1.22, "400 K": 1.38, "500 K": 1.48, "600 K": 1.55}, "notes_on_the_results": {"cautions": ["In this cell, halving or doubling the Gaussian changes the value at 100 K by 13%."]}}, "dielectric_response": {"method": "Perturbation theory in r²SCAN+rVV10 by our DFT code, on a shifted 2×2×2 mesh, with the ions' part from the harmonic modes at Γ. One soft mode can dominate that part in a cell.", "known_error": "These weren't themselves checked against measurements. In 356 oxide cells both constants were a median 2% above those of a method in VASP, whose static constant erred by about 25% against measured oxides. That one was 1.6 to 1.8 times too high for five of nine films with much La or Zr, and only 0.4 to 0.6 of the four highest measured constants, those of Nb₂O₅, SrTa₂O₆, LaLuO₃ and a bismuth borate.", "electronic_dielectric_constant": 3.39, "static_dielectric_constant": 7.07, "mean_born_charges_e": {"Al": 2.79, "N": -2.26, "O": -1.92, "Si": 3.17}}, "run_times": ["r²SCAN+rVV10 relaxation, perturbation theory with a field and Allen–Feldman sums in our DFT code (103 atoms): 389 s on 16 vCPUs (AMD EPYC)."]}